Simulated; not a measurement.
{"film": "amorphous HfAl₂O₅", "guest": "Rb", "method": "Plane-wave PAW DFT in our DFT code, at Γ, in fixed periodic cells with one added atom of the guest. Many starts were proposed by a learned potential, and r²SCAN found every structure here, with a cutoff of 330 eV, coarse grids and a held total spin. Energies are single points at those structures, with a free spin and the program's search for lower electronic states, in r²SCAN, r²SCAN+rVV10 and PBEsol at 570 eV, and in HSE06 and DD-PBE0 at 510 eV. (The cutoffs are smooth, and the program's warnings quote their upper ends, 10% higher.) Another method may prefer another site, spin or path than r²SCAN's. DD-PBE0 is PBE0 with 1/ε∞ of exact exchange, here 0.3. A full shell with a wide gap was tested for a magnetic state only in r²SCAN. There is no spin–orbit coupling, and no thermal or zero-point term. A cell's highest filled and lowest empty Kohn–Sham levels are given where they lie at the guest, shifted for its images, which can put them outside the gap.", "cells": "The film is modelled by 6 periodic cells, with no surface, which were chosen from 8 for a low energy and a wide gap. First the learned potential PET-MAD-S 1.6 quenched them from the melt at a median rate of about 70 K/ps, with springs to keep hot anions from pairing. r²SCAN, in an earlier build of our DFT code, then aged each by keeping whichever of over 100 local disturbances lowered it, and r²SCAN+rVV10 relaxed it to zero stress. This record uses 2 of them.", "check_against_measurements": "We found no measured energy of solution or charge level to check these against. Ten ions' bonds in silica, two silicate glasses and As₂Se₃ were a mean of 3.7% from those in X-ray absorption, and mostly too long, which missed our mark of 3%. The measured ions have compensating charges nearby, which these lack, and six are in a glass of another composition.", "known_errors": "Cells scatter by a median 0.14 eV, and in 10 trials another seed's first search moved the stablest energy by a mean of 0.15 eV (each about 6% of a typical one), and at worst by 0.65 eV. In cells four times as large, 9 energies at charge +1 moved by a mean of 0.02 eV (about 1%), 16 at +2 by 0.10 eV (2%), and 10 at higher charges by 0.25 eV (5%), and at worst by 0.53 eV. About a tenth of charged sites have a potential that is centred away from the guest, and can be further off. VASP's r²SCAN, at the same structures, differed from 21 energies of solution by a mean of 0.04 eV (1.5%). A search twice as hard found a site over 0.1 eV lower for 16 of 81 charges, and ended that much higher for 3. Real films have rarer and deeper sites, and other defects, than a few small cells do, and their density may differ.", "film_alone": {"atoms_in_a_cell": {"Al": 28, "Hf": 14, "O": 70}, "density_g_per_cm3": 5.83, "r²SCAN_permittivity_at_Γ_as_a_median_of_three_cells": {"static": 13.56, "optical": 3.38}, "gap_at_Γ_eV": {"r²SCAN": 4.77, "r²SCAN+rVV10": 4.72, "PBEsol": 4.12, "HSE06": 5.89, "DD-PBE0": 7.15}}, "definitions": "An energy of solution is that of moving one atom from its own crystal (bcc Rb, relaxed in each semilocal method on a dense mesh), or from the vacuum, to the lowest site found in a cell. Any electrons go to or from the middle of that method's gap. A real contact sets another Fermi level, and each eV higher adds the charge × 1 eV, so a negative energy needn't mean that the metal dissolves. A charge is the whole cell's, and needn't be the guest's oxidation state. Its images are corrected by Kumagai and Oba's scheme. Charges from 0 to +1 were tried. A learned potential relaxed over 100 starts in a cell, in its voids and its bonds, and at each charge r²SCAN relaxed the lowest few and some others. The guest replaces no atom, so a slow reaction with the film could end lower. A charge has values only if r²SCAN leaves no loose electron, hole or spin in the film in at least half of the cells, though the film's own bonds may take up or give a pair of electrons. A level under 0 or over the gap lies in a band. Two of the film's atoms count as bonded up to 0.33 Å over their covalent radii's sum, unless both are Si, Ge, B or P and they share two or more N, O or C neighbours. A bond is listed as broken or made only if their distance also changes by over 0.5 Å, and a metal's contacts with metals, Si or Ge aren't listed.", "stablest_charge_at_mid-gap": {"r²SCAN": "+1", "r²SCAN+rVV10": "+1", "PBEsol": "+1", "HSE06": "+1", "DD-PBE0": "+1"}, "its_mean_energy_of_solution_eV": {"from_its_crystal": {"r²SCAN": -0.54, "r²SCAN+rVV10": -0.88, "PBEsol": -0.57}, "from_the_free_atom": {"r²SCAN": -1.29, "r²SCAN+rVV10": -1.71, "PBEsol": -1.41, "HSE06": -1.27, "DD-PBE0": -1.47}}, "references'_moments_μB": {"the_free_atom": 1.0}, "methods_agree_on": {"the_sign_from_its_crystal": true, "the_sign_from_the_free_atom": true}, "by_charge": {"+1": {"mean_from_its_crystal_eV": {"r²SCAN": -0.54, "r²SCAN+rVV10": -0.88, "PBEsol": -0.57}, "mean_from_the_free_atom_eV": {"r²SCAN": -1.29, "r²SCAN+rVV10": -1.71, "PBEsol": -1.41, "HSE06": -1.27, "DD-PBE0": -1.47}, "r²SCAN_lowest_sites": {"cell 1": {"from_its_crystal_eV": -0.99, "the_same_in_VASP_6.6.1_eV": -0.97, "charge_correction_in_that_eV": 0.13, "film's_bonds_changed": {"broken": {"Al–O": 7, "Hf–O": 4}, "made": {"Al–O": 5, "Hf–O": 3}}, "neighbours_Å": "O 2.56, O 2.58, O 2.60, O 2.63, O 2.72, O 2.77, O 2.91, O 2.98, O 3.20", "guest's_Bader_charge_e": 0.81, "cell's_moment_μB": 0, "atoms_within_3.6_Å_of_the_guest_xyz": "O 2.36 -0.85 0.46; O 1.42 0.82 -1.99; O -1.85 0.47 1.77; O -2.43 -0.64 -0.77; O 0.32 -1.37 2.33; O -1.83 2.08 -0.03; Al 2.77 0.33 -0.81; O 2.19 1.91 -0.03; Al -1.79 -2.29 -0.62; O -0.03 -2.95 -0.44; Al -3.05 0.63 0.44; Al -1.43 2.26 1.73; O 0.32 2.56 1.90; Al 1.32 2.62 -1.47; Al -1.64 -0.99 2.67; O -1.82 -2.39 1.38; Al -0.15 -3.07 1.83; Al 1.18 -0.18 -3.39"}, "cell 2": {"from_its_crystal_eV": -0.1, "charge_correction_in_that_eV": 0.14, "film's_bonds_changed": {"broken": {"Al–O": 6}, "made": {"Al–O": 5, "Hf–O": 2}}, "neighbours_Å": "O 2.51, O 2.53, O 2.62, O 2.65, O 2.71, O 2.77, O 2.88", "guest's_Bader_charge_e": 0.8, "cell's_moment_μB": 0, "atoms_within_3.6_Å_of_the_guest_xyz": "O -1.13 0.73 -2.12; O 2.26 0.36 1.07; O -1.44 -0.66 2.08; O -1.80 1.88 0.49; O 1.47 -2.10 -0.89; O 1.90 0.00 -2.01; O -1.22 -2.60 0.18; Al -2.01 0.96 1.99; Al -2.34 1.54 -1.23; Al 0.93 -1.48 -2.53; Hf 3.17 -0.66 -0.48; Hf 0.81 -3.23 0.77; O 0.61 -2.16 2.60; Al -2.36 -2.16 1.51"}}}}, "charges_with_no_value": {"0": "In r²SCAN an electron lies in the film, away from the guest, in most or all of the cells."}, "doubts": ["Some of these results are doubtful; see the notes after them."], "notes_on_the_results": {"doubts": ["At charge +1 in cell 1, the film ends 0.12 eV lower in r²SCAN once the guest is taken out again, and that gain isn't counted.", "At charge +1 in cell 2, the film ends 0.07 eV lower in r²SCAN once the guest is taken out again, and that gain isn't counted."]}, "run_times": ["relaxations with a learned potential, and not DFT, 8 runs (113 atoms): 6 to 25 s each on one shared H100.", "relaxations at each charge, in r²SCAN at the searches' cutoff, in our DFT code, 2 runs (113 atoms): 36 to 47 s each on one H100.", "single points in r²SCAN, then r²SCAN+rVV10, then PBEsol, with the search for lower states, in our DFT code, 4 runs (112 to 113 atoms): 82 to 184 s each on 8 vCPUs (AMD EPYC, AMD EPYC 9755).", "single points in HSE06, then DD-PBE0, with the search for lower states, in our DFT code, 2 runs (112 atoms): 20 to 22 s each on one H200.", "relaxations at each charge, in r²SCAN at the searches' cutoff, in our DFT code: 2 s on 4 vCPUs (AMD EPYC 9755).", "relaxations of the film with the guest taken out, in r²SCAN at the searches' cutoff, in our DFT code, 2 runs (112 atoms): 124 to 161 s each on 4 vCPUs (AMD EPYC 9755).", "single points in r²SCAN, with the search for lower states, in our DFT code, 2 runs (112 atoms): 83 to 121 s each on 8 vCPUs (AMD EPYC 9755).", "single points in HSE06, then DD-PBE0, with the search for lower states, in our DFT code, 2 runs (113 atoms): 18 to 29 s each on one H100.", "the free atom in r²SCAN, in our DFT code (1 atoms): 24 s on 8 vCPUs (AMD EPYC).", "the free atom in r²SCAN+rVV10, in our DFT code (1 atoms): 31 s on 8 vCPUs (AMD EPYC).", "the free atom in PBEsol, in our DFT code (1 atoms): 10 s on 8 vCPUs (AMD EPYC).", "the free atom in HSE06, in our DFT code (1 atoms): 27 s on 8 vCPUs (AMD EPYC).", "the free atom in DD-PBE0, in our DFT code (1 atoms): 46 s on 8 vCPUs (AMD EPYC).", "the guest's own crystal, relaxed in r²SCAN, in our DFT code (1 atoms): 12 s on 8 vCPUs (AMD EPYC).", "the guest's own crystal, relaxed in r²SCAN+rVV10, in our DFT code (1 atoms): 15 s on 8 vCPUs (AMD EPYC).", "the guest's own crystal, relaxed in PBEsol, in our DFT code (1 atoms): 9 s on 8 vCPUs (AMD EPYC)."]}